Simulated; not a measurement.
{"formula": "BaCaCo2F8", "space_group": "P-1", "property": "band gap and magnetic moments under pressure", "method": {"name": "r²SCAN+U (U = 2.3 eV on Co), from cells of slightly less and more volume with the shape and atoms relaxed, at 0 K", "program": "dft", "known_error": "In our tests of r²SCAN on nine mostly stiff crystals without moments, the gap's dE/d ln V was on average 1.0 eV from the measured one and its dE/dP 7 meV per GPa, though a soft crystal's error per GPa can be many times that, and those tests say nothing of a magnet's slopes."}, "notes": ["The remaining notes are on the crystal's structure and ground state.", "In our tests on five chlorides and bromides, the gap in r²SCAN with a U was up to 1.5 eV too narrow. We have tested no fluoride, whose gap may be several eV too narrow.", "r²SCAN+U can choose the wrong magnetic order, or give one to a crystal that really has none."], "caution": "Some of these results are doubtful; see the notes after them.", "structure": {"cell": {"a": 4.018, "b": 5.278, "c": 8.448, "alpha": 84.27, "beta": 89.78, "gamma": 82.49}, "sites": [["Ba", "1a", 0, 0, 0], ["Ca", "1b", 0, 0, 0.5], ["Co", "2i", 0.4321, 0.4559, 0.6911], ["F", "2i", 0.0641, 0.701, 0.3106], ["F", "2i", 0.121, 0.7631, 0.7399], ["F", "2i", 0.4461, 0.2611, 0.4898], ["F", "2i", 0.447, 0.2822, 0.9082]], "relaxed_in": "r²SCAN+U (U = 2.3 eV on Co)", "starting_structure": "a calculated one from the Alexandria database"}, "values": {"gap_slope_with_pressure_meV_per_GPa": 4.0, "gap_slope_with_log_volume_eV": -0.23, "least_direct_gap_slope_with_log_volume_eV": 0.05, "log_moment_slope_with_log_volume": 0.01, "hydrostatic_bulk_modulus_GPa": 58.1}, "ground_state": {"method": "r²SCAN+U", "program": "dft", "energy_above_hull_meV_per_atom": 82, "band_gap_eV": 4.37, "magnetic_order": "antiferromagnetic"}, "notes_on_the_results": {"notes": ["With 2% less and more volume (steps of 0.02 in ln V), and the shape and atoms relaxed, in the same magnetic order, the pressure changes by +1.23 and −1.10 GPa, which is a bulk modulus of 58.1 GPa. Each 1% of volume changes a by 0.46%, b by 0.28% and c by 0.32%, and the angles too.", "The r²SCAN+U gap changes by +3 meV when squeezed and by −6 meV when stretched, so dE/d ln V is −0.23 eV and dE/dP is 4.0 meV per GPa. The two sides differ, so that slope is rough.", "The least direct gap changes by −2 meV when squeezed and by 0 meV when stretched, so its dE/d ln V is 0.05 eV and its dE/dP is −0.9 meV per GPa. The two sides differ, so that slope is rough.", "The integral of the spin density's size, which is 0.50 μB per atom, changes by −0.03% when squeezed and by +0.03% when stretched, so d ln m/d ln V is 0.01.", "A slope of under 1 eV in the volume is within the method's error, so even its sign is unsure."]}, "run_times": {"this_property": ["r²SCAN+U relaxation in a fixed cell, 11 runs (24 atoms, 120 k-points, spin-polarised): from 47 s (2 steps) to 1.9 min (4 steps) on 16 vCPUs (AMD EPYC), summing to 13 min.", "r²SCAN+U single point with band energies, 3 runs (24 atoms, 120 k-points, bands at 77 k-points, spin-polarised): 67 to 72 s each on 16 vCPUs (AMD EPYC), summing to 3.5 min.", "Together these used 4.5 vCPU-hours."]}}